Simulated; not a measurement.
{"formula": "CsK3Se2", "space_group": "Pmc2_1", "property": "effective masses", "method": {"name": "r²SCAN+rVV10 without spin–orbit coupling or phonons, as the bare bands' conductivity masses, averaged over each edge's carriers at 300 K", "program": "The DFT code and BoltzTraP2 26.3.1", "known_error": "We have no test on bands as narrow as its holes', whose masses depend strongly on the functional, and whose real carriers often hop as small polarons, while in our tests the electrons' masses of 12 semiconductors were 8% off HSE06's."}, "notes": ["A carrier's mass is the harmonic mean over directions.", "The distance to the next band is the least at one k-point, among the states within 0.1 eV of the edge.", "The remaining notes are on the crystal's structure and ground state.", "The gap in r²SCAN+rVV10 is typically 20 to 30% too narrow, by our tests."], "structure": {"cell": {"a": 5.193, "b": 9.748, "c": 8.422}, "sites": [["Cs", "2a", 0, 0.0636, 0], ["K", "2a", 0, 0.3288, 0.3727], ["K", "2b", 0.5, 0.1762, 0.6741], ["K", "2b", 0.5, 0.4304, 0.0439], ["Se", "2a", 0, 0.3624, 0.7576], ["Se", "2b", 0.5, 0.1511, 0.2835]], "relaxed_in": "r²SCAN+rVV10", "starting_structure": "a calculated one from the Alexandria database"}, "values": {"electron_mass_mₑ": 0.31, "electron_masses_by_direction_mₑ": {"along c": 0.3, "along b": 0.31, "along a": 0.31}, "electron_density_of_states_mass_mₑ": 0.3, "effective_density_of_conduction_states_at_300_K_per_cm3": 4.1e+18, "conduction_bottom_at": "Γ", "distance_to_the_next_conduction_band_eV": 0.99, "hole_mass_mₑ": 3.9, "hole_masses_by_direction_mₑ": {"along a": 2.2, "along c": 3.8, "along b": 19}, "hole_density_of_states_mass_mₑ": 4.8, "effective_density_of_valence_states_at_300_K_per_cm3": 2.6e+20, "valence_top_at": "Γ", "distance_to_the_next_valence_band_eV": 0.0}, "ground_state": {"method": "r²SCAN+rVV10", "program": "dft", "energy_above_hull_meV_per_atom": 12, "magnetic_order": "none"}, "run_times": {"this_property": ["r²SCAN+rVV10 single point with band energies, 6 runs (12 atoms, 24 k-points): from 26 s (bands at 36 k-points) to 48 s (bands at 320 k-points) on 16 vCPUs (Intel Xeon), summing to 3.4 min.", "BoltzTraP2, band interpolation and Boltzmann transport (12 atoms, 10 bands, 438 irreducible k-points): 14 s on 4 vCPUs (AMD EPYC).", "Together these used 55 vCPU-minutes."]}}